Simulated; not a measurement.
{"material": "amorphous Hf₀.₆Zn₀.₄O₀.₉₇N₀.₄₂ on Si", "family": "amorphous insulators on silicon, germanium and other cubic channels", "design": {"channel": "Si", "host": "Hf", "guest": "Zn", "share": 0.4, "nitrogen": 0.3}, "what": "one periodic stack of amorphous Hf₀.₆Zn₀.₄O₀.₉₇N₀.₄₂ and Si(001), with two interfaces", "formula": "Hf32Zn21N26O62Si88", "method": "A stack is periodic, with two abrupt interfaces on Si(001), and has no native oxide, interlayer, hydrogen or fixed charge. The insulator has just enough extra anions to take the electrons of the faces' cut bonds. The insulator was melted and quenched between the faces by the learned potential PET-MAD, with every mass set to 25 u, under restraints that keep the channel whole, its back bonds free of anions, the anions apart and the film unpolarised. Then r²SCAN relaxed it for up to about eight steps at one k-point, with the channel's inner planes held, and lined up the two sides by the potentials at their atoms. The insulator's edges are medians over 6 cells of the glass alone, which PET-MAD quenched and r²SCAN relaxed. They are from PBE0 with 1/ε∞ of exact exchange, in one snapshot of PET-MAD's zero-point and 300 K vibrations. The channel's edges are HSE06's at r²SCAN's lattice, with the valence edge raised as spin–orbit coupling raises r²SCAN's. The code is our DFT code, but for the channel's lattice and spin–orbit shift and the glass's ε∞, which are VASP's.", "check_against_measurements": {"summary": "This method failed its check, against internal photoemission from one group on 12 channels and photoemission from seven groups on silicon. Between channels, a change in the insulator's conduction edge over the channel's valence edge was 0.68 eV off (root mean square), where 0.5 was allowed and predicting no change gives 0.70. A change of insulator was 0.69 eV off for electrons, against 0.64, and 0.87 for holes, against 0.92. Without silica, both were about twice as far off as predicting no change. Against internal photoemission, the conduction edges of insulators other than silica lay 0.5 eV too low on silicon, on average, and 0.5 eV too high on germanium. Barriers for holes were 0.7 eV too high on average, and Al₂O₃'s and HfO₂'s on silicon 0.9 to 2.3 eV too high. Nine of the alloy channels weren't compared, SiGe among them. The channel's gap, which the barrier for electrons subtracts, is unchecked, as are the density, the permittivity and the bonds.", "properties": {}}, "caveats": ["The potential feels no long-range field, and it sets where the ions near the interface end up, and so the interface's dipole. Melting eight pairs again in r²SCAN moved their mean barriers by up to 0.7 eV, and the standard errors leave that out.", "A stack has a gap if r²SCAN gives it over 0.3 eV at its one k-point. The others are averaged in, and the mean is unsound if they are the majority.", "By our own rule, a cell is partly crystallised if its cations' strongest Bragg peak is over half a perfect crystal's. Glassy ones have 0.15 to 0.4 of it, and some lie between.", "The hybrid's gaps of these glasses can miss those of real films by about 2 eV either way. Silica's is 9.9 eV against a measured 8.9 (Afanas'ev and Stesmans, 2000)."], "against_photoemission": "This very pair wasn't compared. In the check's HfO₂ on Si, the insulator's conduction edge over the channel's valence edge is 0.65 eV below the median of 3 series of measurements (whose values span 0.1 eV), and the barrier for holes is 1.12 eV above the median of 6 series of measurements (whose values span 0.6 eV). In the check's Hf₀.₇Si₀.₃O₂ on Si, the insulator's conduction edge over the channel's valence edge is 0.37 eV below the median of 2 series of measurements (whose values span 0.5 eV), and the barrier for holes is 1.20 eV above the median of 2 series of measurements (whose values span 0.6 eV). In the check's Hf₀.₉Si₀.₁O₂ on Si, the insulator's conduction edge over the channel's valence edge is 0.25 eV below one group's measured value, and the barrier for holes is 0.63 eV above one group's measured value. Nitrogen moves the valence edge, and this design may miss by another amount.", "this_stack": {"electron_barrier_ev": 0.832, "hole_barrier_ev": 1.912, "r2scan_gap_at_one_k_point_ev": 0.335}, "mean_of_all_stacks": {"electron_barrier_ev": 0.796, "hole_barrier_ev": 1.948, "percent_with_a_gap": 60.0}, "partly_crystallised": false, "strongest_bragg_peak_of_the_cations": 0.357, "mean_atom_of_the_channel_faces": {"bonds_to_insulator_anions": 2.0, "bonds_to_insulator_cations": 0.125, "bonds_along_the_face": 0.0, "share_with_under_four_bonds": 0.0}, "largest_force_left_ev_angstrom": 0.069, "quench_ps": 14.7, "structure_from_learned_potential": {"lattice_angstrom": [[10.88, 0.0, 0.0], [0.0, 10.88, 0.0], [0.0, 0.0, 31.343]], "sites_fractional": [["Si", 0.9852, 0.982, 0.4275], ["Si", 0.2791, 0.2792, 0.4405], ["Si", 0.0131, 0.5201, 0.4432], ["Si", 0.2304, 0.727, 0.4409], ["Si", 0.5282, 0.0448, 0.4324], ["Si", 0.7296, 0.2412, 0.4282], ["Si", 0.4835, 0.4846, 0.4324], ["Si", 0.7796, 0.782, 0.4377], ["Si", 0.1253, 0.3787, 0.3969], ["Si", 0.3698, 0.132, 0.3913], ["Si", 0.1292, 0.8653, 0.39], ["Si", 0.3704, 0.628, 0.3926], ["Si", 0.6215, 0.3813, 0.3856], ["Si", 0.8717, 0.1248, 0.3874], ["Si", 0.63, 0.8832, 0.3932], ["Si", 0.8748, 0.6261, 0.3948], ["Si", 0.004, 0.254, 0.3493], ["Si", 0.2501, 0.9991, 0.3484], ["Si", 0.9992, 0.7452, 0.3478], ["Si", 0.2472, 0.5003, 0.3491], ["Si", 0.4964, 0.2501, 0.346], ["Si", 0.7486, 0.9992, 0.3457], ["Si", 0.5014, 0.7536, 0.3502], ["Si", 0.7543, 0.5057, 0.3475], ["Si", 0.125, 0.125, 0.3037], ["Si", 0.375, 0.375, 0.3037], ["Si", 0.125, 0.625, 0.3037], ["Si", 0.375, 0.875, 0.3037], ["Si", 0.625, 0.125, 0.3037], ["Si", 0.875, 0.375, 0.3037], ["Si", 0.625, 0.625, 0.3037], ["Si", 0.875, 0.875, 0.3037], ["Si", 0.0, 0.0, 0.2603], ["Si", 0.25, 0.25, 0.2603], ["Si", 0.0, 0.5, 0.2603], ["Si", 0.25, 0.75, 0.2603], ["Si", 0.5, 0.0, 0.2603], ["Si", 0.75, 0.25, 0.2603], ["Si", 0.5, 0.5, 0.2603], ["Si", 0.75, 0.75, 0.2603], ["Si", 0.125, 0.375, 0.2169], ["Si", 0.375, 0.125, 0.2169], ["Si", 0.125, 0.875, 0.2169], ["Si", 0.375, 0.625, 0.2169], ["Si", 0.625, 0.375, 0.2169], ["Si", 0.875, 0.125, 0.2169], ["Si", 0.625, 0.875, 0.2169], ["Si", 0.875, 0.625, 0.2169], ["Si", 0.0, 0.25, 0.1736], ["Si", 0.25, 0.0, 0.1736], ["Si", 0.0, 0.75, 0.1736], ["Si", 0.25, 0.5, 0.1736], ["Si", 0.5, 0.25, 0.1736], ["Si", 0.75, 0.0, 0.1736], ["Si", 0.5, 0.75, 0.1736], ["Si", 0.75, 0.5, 0.1736], ["Si", 0.125, 0.125, 0.1302], ["Si", 0.375, 0.375, 0.1302], ["Si", 0.125, 0.625, 0.1302], ["Si", 0.375, 0.875, 0.1302], ["Si", 0.625, 0.125, 0.1302], ["Si", 0.875, 0.375, 0.1302], ["Si", 0.625, 0.625, 0.1302], ["Si", 0.875, 0.875, 0.1302], ["Si", 0.0017, 0.0007, 0.0853], ["Si", 0.2504, 0.2447, 0.084], ["Si", 0.9998, 0.5009, 0.0854], ["Si", 0.245, 0.7494, 0.0858], ["Si", 0.4983, 0.0045, 0.0859], ["Si", 0.7484, 0.2493, 0.0851], ["Si", 0.5021, 0.4978, 0.0867], ["Si", 0.7473, 0.7491, 0.0864], ["Si", 0.1192, 0.3687, 0.0416], ["Si", 0.3738, 0.1169, 0.0374], ["Si", 0.1202, 0.8721, 0.0397], ["Si", 0.3712, 0.6184, 0.0454], ["Si", 0.6215, 0.3733, 0.0405], ["Si", 0.8771, 0.126, 0.0418], ["Si", 0.6259, 0.8807, 0.044], ["Si", 0.8671, 0.6213, 0.0418], ["Si", 0.9778, 0.2677, 0.9945], ["Si", 0.2703, 0.9629, 0.9936], ["Si", 0.9618, 0.7702, 0.9989], ["Si", 0.2572, 0.4785, 0.9991], ["Si", 0.4799, 0.269, 0.9951], ["Si", 0.765, 0.9881, 0.9991], ["Si", 0.48, 0.7672, 0.0058], ["Si", 0.7655, 0.4772, 0.9961], ["Zn", 0.0572, 0.5526, 0.5458], ["Zn", 0.6745, 0.36, 0.8423], ["O", 0.547, 0.1403, 0.6981], ["O", 0.3732, 0.3307, 0.7105], ["Hf", 0.3925, 0.6799, 0.8469], ["Zn", 0.316, 0.5326, 0.5513], ["O", 0.7469, 0.3645, 0.6318], ["O", 0.7675, 0.9588, 0.803], ["O", 0.9976, 0.738, 0.8677], ["Hf", 0.1504, 0.6887, 0.6815], ["O", 0.3022, 0.6103, 0.6463], ["Zn", 0.2825, 0.0776, 0.5917], ["O", 0.9696, 0.9755, 0.7136], ["O", 0.4524, 0.9646, 0.741], ["O", 0.2323, 0.0204, 0.8486], ["N", 0.783, 0.8141, 0.5849], ["Zn", 0.9012, 0.3046, 0.9069], ["Hf", 0.6225, 0.9018, 0.5918], ["Zn", 0.7697, 0.1812, 0.6557], ["O", 0.847, 0.4064, 0.7873], ["O", 0.081, 0.8585, 0.6437], ["N", 0.3215, 0.0597, 0.6565], ["O", 0.4717, 0.3019, 0.616], ["Hf", 0.1381, 0.847, 0.8477], ["Hf", 0.3924, 0.5093, 0.6918], ["O", 0.2615, 0.8282, 0.7029], ["Hf", 0.5827, 0.5801, 0.7817], ["Zn", 0.2302, 0.5468, 0.7821], ["O", 0.557, 0.5478, 0.4723], ["O", 0.2203, 0.9715, 0.5406], ["O", 0.5012, 0.2924, 0.859], ["O", 0.6605, 0.0566, 0.6285], ["O", 0.0688, 0.2654, 0.7693], ["Zn", 0.8593, 0.6183, 0.8493], ["Zn", 0.4569, 0.661, 0.6152], ["Zn", 0.1399, 0.7969, 0.5258], ["Zn", 0.4221, 0.3528, 0.8033], ["O", 0.5272, 0.7977, 0.5445], ["N", 0.8909, 0.885, 0.454], ["O", 0.9614, 0.4709, 0.8768], ["N", 0.4386, 0.5478, 0.8992], ["Zn", 0.3907, 0.122, 0.8504], ["Hf", 0.1416, 0.1096, 0.7977], ["Zn", 0.9818, 0.264, 0.7161], ["Hf", 0.5969, 0.416, 0.5939], ["O", 0.798, 0.33, 0.463], ["O", 0.9983, 0.7144, 0.7233], ["O", 0.8593, 0.7054, 0.7927], ["O", 0.2146, 0.0285, 0.9511], ["Hf", 0.1338, 0.13, 0.9064], ["O", 0.2605, 0.7712, 0.8006], ["N", 0.2538, 0.7445, 0.8862], ["Hf", 0.8248, 0.37, 0.5229], ["Hf", 0.4068, 0.3587, 0.9102], ["O", 0.6698, 0.5435, 0.8464], ["O", 0.346, 0.1906, 0.7912], ["Zn", 0.0668, 0.5705, 0.9175], ["Zn", 0.5872, 0.1258, 0.538], ["O", 0.9426, 0.4453, 0.7006], ["O", 0.8099, 0.2117, 0.7137], ["O", 0.9721, 0.9839, 0.5371], ["Hf", 0.8905, 0.872, 0.7589], ["O", 0.9701, 0.482, 0.4927], ["O", 0.5189, 0.7741, 0.8864], ["O", 0.2164, 0.2383, 0.4866], ["N", 0.8613, 0.8793, 0.9775], ["N", 0.774, 0.2282, 0.8696], ["Hf", 0.8485, 0.8464, 0.5227], ["Hf", 0.4906, 0.1336, 0.6336], ["O", 0.0769, 0.1914, 0.6675], ["O", 0.969, 0.4216, 0.5904], ["O", 0.0312, 0.6141, 0.6373], ["O", 0.7108, 0.9942, 0.5349], ["Hf", 0.122, 0.0107, 0.6829], ["N", 0.5342, 0.8065, 0.6434], ["O", 0.1223, 0.6227, 0.4505], ["Hf", 0.8947, 0.8371, 0.9132], ["N", 0.5286, 0.2504, 0.9435], ["O", 0.595, 0.3828, 0.7796], ["N", 0.1719, 0.2048, 0.5726], ["O", 0.3649, 0.3736, 0.9813], ["O", 0.5537, 0.5321, 0.6549], ["O", 0.0617, 0.5198, 0.7919], ["O", 0.2285, 0.5654, 0.7211], ["Hf", 0.9439, 0.7645, 0.6125], ["N", 0.4843, 0.6502, 0.7258], ["O", 0.9912, 0.7092, 0.9508], ["Zn", 0.2156, 0.3476, 0.5376], ["Hf", 0.889, 0.0586, 0.8451], ["Zn", 0.7198, 0.3141, 0.7475], ["Hf", 0.6336, 0.8727, 0.8479], ["Hf", 0.9939, 0.3654, 0.8198], ["O", 0.0135, 0.9707, 0.8901], ["O", 0.7709, 0.974, 0.8872], ["N", 0.2089, 0.5466, 0.9536], ["N", 0.6452, 0.2954, 0.5401], ["O", 0.8949, 0.1314, 0.6149], ["N", 0.3936, 0.5294, 0.804], ["N", 0.3611, 0.841, 0.9798], ["O", 0.8696, 0.3729, 0.9831], ["Zn", 0.3916, 0.8934, 0.664], ["Hf", 0.3345, 0.6804, 0.9388], ["O", 0.6971, 0.0648, 0.9615], ["N", 0.4006, 0.3693, 0.4563], ["N", 0.28, 0.7764, 0.4893], ["O", 0.7973, 0.6514, 0.6492], ["O", 0.9435, 0.2299, 0.5359], ["Zn", 0.6222, 0.9865, 0.7158], ["Hf", 0.6143, 0.6194, 0.91], ["O", 0.7519, 0.7423, 0.8848], ["O", 0.2074, 0.0657, 0.7371], ["N", 0.021, 0.2282, 0.9445], ["N", 0.0193, 0.9621, 0.8018], ["Hf", 0.9121, 0.5698, 0.7521], ["Hf", 0.3931, 0.7982, 0.7553], ["Hf", 0.0282, 0.25, 0.6076], ["O", 0.7231, 0.5799, 0.7354], ["O", 0.5416, 0.0299, 0.8646], ["Hf", 0.3741, 0.1518, 0.7263], ["O", 0.7245, 0.8474, 0.7177], ["N", 0.4614, 0.0357, 0.5729], ["O", 0.5324, 0.6834, 0.9656], ["N", 0.0016, 0.7262, 0.5508], ["Hf", 0.0963, 0.1056, 0.5185], ["O", 0.7228, 0.5238, 0.949], ["O", 0.0732, 0.0649, 0.4578], ["Hf", 0.6425, 0.137, 0.9068], ["Hf", 0.6152, 0.6359, 0.523], ["Zn", 0.8349, 0.0909, 0.5608], ["O", 0.7354, 0.5189, 0.5527], ["Hf", 0.3903, 0.9051, 0.5216], ["N", 0.4806, 0.552, 0.5663], ["Hf", 0.8789, 0.4909, 0.6442], ["Zn", 0.5379, 0.3021, 0.4891], ["N", 0.5305, 0.7637, 0.8035], ["N", 0.7352, 0.7325, 0.4865], ["Hf", 0.643, 0.6924, 0.686], ["N", 0.616, 0.1599, 0.4529], ["O", 0.2751, 0.2438, 0.8908], ["O", 0.457, 0.9891, 0.474], ["N", 0.033, 0.193, 0.848]]}, "structure_after_r2scan": {"lattice_angstrom": [[10.88, 0.0, 0.0], [0.0, 10.88, 0.0], [0.0, 0.0, 31.343]], "sites_fractional": [["Si", 0.9883, 0.9833, 0.4293], ["Si", 0.281, 0.2791, 0.4414], ["Si", 0.0161, 0.5219, 0.4438], ["Si", 0.2343, 0.7267, 0.4425], ["Si", 0.5294, 0.0449, 0.4332], ["Si", 0.7327, 0.2399, 0.4295], ["Si", 0.4866, 0.4833, 0.4323], ["Si", 0.7828, 0.7835, 0.4394], ["Si", 0.1264, 0.3784, 0.3973], ["Si", 0.3708, 0.1323, 0.3917], ["Si", 0.1329, 0.8661, 0.3912], ["Si", 0.3725, 0.6286, 0.3929], ["Si", 0.6248, 0.3801, 0.3858], ["Si", 0.8744, 0.125, 0.388], ["Si", 0.6307, 0.8825, 0.3942], ["Si", 0.8756, 0.6264, 0.3954], ["Si", 0.0045, 0.2545, 0.3493], ["Si", 0.251, 0.9996, 0.3486], ["Si", 0.001, 0.7463, 0.3489], ["Si", 0.248, 0.5005, 0.3497], ["Si", 0.4975, 0.2504, 0.3467], ["Si", 0.7492, 0.9997, 0.3468], ["Si", 0.5026, 0.7542, 0.3502], ["Si", 0.7553, 0.5059, 0.3476], ["Si", 0.125, 0.125, 0.3037], ["Si", 0.375, 0.375, 0.3037], ["Si", 0.125, 0.625, 0.3037], ["Si", 0.375, 0.875, 0.3037], ["Si", 0.625, 0.125, 0.3037], ["Si", 0.875, 0.375, 0.3037], ["Si", 0.625, 0.625, 0.3037], ["Si", 0.875, 0.875, 0.3037], ["Si", 0.0, 0.0, 0.2603], ["Si", 0.25, 0.25, 0.2603], ["Si", 0.0, 0.5, 0.2603], ["Si", 0.25, 0.75, 0.2603], ["Si", 0.5, 0.0, 0.2603], ["Si", 0.75, 0.25, 0.2603], ["Si", 0.5, 0.5, 0.2603], ["Si", 0.75, 0.75, 0.2603], ["Si", 0.125, 0.375, 0.2169], ["Si", 0.375, 0.125, 0.2169], ["Si", 0.125, 0.875, 0.2169], ["Si", 0.375, 0.625, 0.2169], ["Si", 0.625, 0.375, 0.2169], ["Si", 0.875, 0.125, 0.2169], ["Si", 0.625, 0.875, 0.2169], ["Si", 0.875, 0.625, 0.2169], ["Si", 0.0, 0.25, 0.1736], ["Si", 0.25, 0.0, 0.1736], ["Si", 0.0, 0.75, 0.1736], ["Si", 0.25, 0.5, 0.1736], ["Si", 0.5, 0.25, 0.1736], ["Si", 0.75, 0.0, 0.1736], ["Si", 0.5, 0.75, 0.1736], ["Si", 0.75, 0.5, 0.1736], ["Si", 0.125, 0.125, 0.1302], ["Si", 0.375, 0.375, 0.1302], ["Si", 0.125, 0.625, 0.1302], ["Si", 0.375, 0.875, 0.1302], ["Si", 0.625, 0.125, 0.1302], ["Si", 0.875, 0.375, 0.1302], ["Si", 0.625, 0.625, 0.1302], ["Si", 0.875, 0.875, 0.1302], ["Si", 0.0025, 0.9996, 0.0857], ["Si", 0.2519, 0.2442, 0.0848], ["Si", 0.0008, 0.5004, 0.0861], ["Si", 0.2459, 0.7488, 0.0861], ["Si", 0.4993, 0.0038, 0.0865], ["Si", 0.75, 0.2484, 0.0857], ["Si", 0.5029, 0.497, 0.0873], ["Si", 0.7481, 0.7491, 0.087], ["Si", 0.1228, 0.3699, 0.0426], ["Si", 0.375, 0.117, 0.0383], ["Si", 0.1215, 0.8719, 0.0402], ["Si", 0.3744, 0.6189, 0.0456], ["Si", 0.6229, 0.3727, 0.0416], ["Si", 0.8791, 0.1261, 0.0422], ["Si", 0.6288, 0.8819, 0.0446], ["Si", 0.8688, 0.6219, 0.0428], ["Si", 0.9813, 0.2688, 0.9964], ["Si", 0.2719, 0.9634, 0.9953], ["Si", 0.9645, 0.7696, 0.0001], ["Si", 0.262, 0.4779, 0.0002], ["Si", 0.4826, 0.2681, 0.9966], ["Si", 0.768, 0.9882, 0.9998], ["Si", 0.4839, 0.7686, 0.0071], ["Si", 0.7676, 0.4766, 0.9984], ["Zn", 0.0599, 0.5525, 0.5471], ["Zn", 0.6826, 0.3607, 0.843], ["O", 0.5534, 0.1405, 0.6988], ["O", 0.3803, 0.3319, 0.711], ["Hf", 0.3996, 0.6817, 0.8486], ["Zn", 0.3224, 0.5365, 0.5488], ["O", 0.7571, 0.3654, 0.6318], ["O", 0.7751, 0.9603, 0.8036], ["O", 0.0029, 0.7415, 0.869], ["Hf", 0.1601, 0.691, 0.6827], ["O", 0.3081, 0.6128, 0.6472], ["Zn", 0.29, 0.0803, 0.5921], ["O", 0.9769, 0.977, 0.7142], ["O", 0.4581, 0.9661, 0.7426], ["O", 0.2382, 0.0221, 0.8495], ["N", 0.7927, 0.8224, 0.5875], ["Zn", 0.9063, 0.3039, 0.908], ["Hf", 0.6283, 0.9028, 0.5929], ["Zn", 0.7787, 0.1783, 0.6571], ["O", 0.8532, 0.4087, 0.7886], ["O", 0.0905, 0.8601, 0.6446], ["N", 0.3279, 0.0634, 0.6575], ["O", 0.479, 0.3042, 0.6166], ["Hf", 0.1463, 0.8477, 0.8491], ["Hf", 0.3992, 0.5106, 0.6921], ["O", 0.2688, 0.831, 0.7041], ["Hf", 0.5909, 0.5796, 0.783], ["Zn", 0.2394, 0.5441, 0.7832], ["O", 0.5623, 0.5433, 0.4723], ["O", 0.2255, 0.9703, 0.5422], ["O", 0.5078, 0.2919, 0.8608], ["O", 0.6666, 0.0582, 0.6292], ["O", 0.0765, 0.2697, 0.7703], ["Zn", 0.8656, 0.6223, 0.8509], ["Zn", 0.4622, 0.6634, 0.6157], ["Zn", 0.1461, 0.7959, 0.5277], ["Zn", 0.4309, 0.3532, 0.8045], ["O", 0.5328, 0.797, 0.5454], ["N", 0.894, 0.8855, 0.4548], ["O", 0.9669, 0.4726, 0.878], ["N", 0.4432, 0.5506, 0.9007], ["Zn", 0.3961, 0.122, 0.8513], ["Hf", 0.1477, 0.1124, 0.7989], ["Zn", 0.9912, 0.2688, 0.7167], ["Hf", 0.6033, 0.419, 0.595], ["O", 0.8025, 0.3262, 0.4645], ["O", 0.0071, 0.7162, 0.7251], ["O", 0.8631, 0.7063, 0.7938], ["O", 0.2174, 0.0288, 0.9526], ["Hf", 0.138, 0.1317, 0.9082], ["O", 0.268, 0.7737, 0.8022], ["N", 0.2605, 0.7477, 0.8879], ["Hf", 0.8295, 0.369, 0.5239], ["Hf", 0.4117, 0.3596, 0.9112], ["O", 0.6745, 0.5448, 0.8477], ["O", 0.3535, 0.1914, 0.7921], ["Zn", 0.0684, 0.5676, 0.9198], ["Zn", 0.5933, 0.1258, 0.538], ["O", 0.9491, 0.4488, 0.7017], ["O", 0.8187, 0.2162, 0.7144], ["O", 0.9778, 0.9829, 0.5383], ["Hf", 0.8991, 0.8737, 0.76], ["O", 0.9729, 0.482, 0.493], ["O", 0.5257, 0.7759, 0.8871], ["O", 0.2214, 0.2381, 0.4878], ["N", 0.8655, 0.8791, 0.9791], ["N", 0.7792, 0.2289, 0.8709], ["Hf", 0.8542, 0.8452, 0.5246], ["Hf", 0.4972, 0.1362, 0.6346], ["O", 0.0843, 0.1965, 0.6677], ["O", 0.9784, 0.4262, 0.5909], ["O", 0.0384, 0.6162, 0.6393], ["O", 0.7161, 0.9937, 0.5358], ["Hf", 0.1283, 0.0157, 0.6832], ["N", 0.5396, 0.8072, 0.6445], ["O", 0.1231, 0.6259, 0.4517], ["Hf", 0.9005, 0.8401, 0.9143], ["N", 0.5322, 0.2492, 0.9451], ["O", 0.6026, 0.3826, 0.7806], ["N", 0.1781, 0.2079, 0.5738], ["O", 0.3686, 0.3726, 0.9828], ["O", 0.5614, 0.533, 0.6552], ["O", 0.0694, 0.522, 0.7934], ["O", 0.2371, 0.5684, 0.7225], ["Hf", 0.9525, 0.767, 0.6146], ["N", 0.4921, 0.6494, 0.7268], ["O", 0.9962, 0.7096, 0.9522], ["Zn", 0.2188, 0.35, 0.5379], ["Hf", 0.8945, 0.0597, 0.8459], ["Zn", 0.7285, 0.3211, 0.7471], ["Hf", 0.6403, 0.873, 0.8489], ["Hf", 0.0002, 0.3676, 0.821], ["O", 0.0187, 0.9737, 0.8914], ["O", 0.7765, 0.9745, 0.8879], ["N", 0.2131, 0.5456, 0.9546], ["N", 0.649, 0.2963, 0.5409], ["O", 0.9053, 0.1263, 0.6169], ["N", 0.4022, 0.5299, 0.8055], ["N", 0.3641, 0.8424, 0.982], ["O", 0.8736, 0.3743, 0.986], ["Zn", 0.3973, 0.8967, 0.6646], ["Hf", 0.3376, 0.6809, 0.9407], ["O", 0.7002, 0.0641, 0.9619], ["N", 0.4027, 0.3696, 0.4561], ["N", 0.2869, 0.7719, 0.4913], ["O", 0.804, 0.6523, 0.6496], ["O", 0.9472, 0.2301, 0.5392], ["Zn", 0.6271, 0.9868, 0.7172], ["Hf", 0.6201, 0.6211, 0.9117], ["O", 0.7577, 0.7427, 0.8867], ["O", 0.2116, 0.0704, 0.7375], ["N", 0.0256, 0.2298, 0.9463], ["N", 0.0252, 0.965, 0.8026], ["Hf", 0.9205, 0.5721, 0.7538], ["Hf", 0.4003, 0.7986, 0.7565], ["Hf", 0.0321, 0.2522, 0.6077], ["O", 0.7311, 0.5795, 0.7359], ["O", 0.547, 0.0295, 0.8649], ["Hf", 0.3798, 0.1532, 0.7273], ["O", 0.7294, 0.8473, 0.7186], ["N", 0.4674, 0.0363, 0.5737], ["O", 0.5373, 0.6885, 0.9662], ["N", 0.0063, 0.7255, 0.5528], ["Hf", 0.1019, 0.104, 0.52], ["O", 0.7237, 0.5219, 0.9512], ["O", 0.0753, 0.0672, 0.4593], ["Hf", 0.6454, 0.1377, 0.9074], ["Hf", 0.6178, 0.6334, 0.5228], ["Zn", 0.8411, 0.0867, 0.5631], ["O", 0.739, 0.5192, 0.553], ["Hf", 0.3966, 0.9048, 0.5229], ["N", 0.4848, 0.5531, 0.567], ["Hf", 0.8876, 0.4935, 0.6451], ["Zn", 0.5408, 0.3048, 0.4902], ["N", 0.5372, 0.763, 0.8043], ["N", 0.7388, 0.7334, 0.4882], ["Hf", 0.65, 0.6933, 0.6872], ["N", 0.6191, 0.1582, 0.4535], ["O", 0.2792, 0.2457, 0.8927], ["O", 0.4576, 0.9885, 0.4745], ["N", 0.0383, 0.1947, 0.8489]]}, "definitions": "The barrier for holes is the channel's valence edge less the insulator's, and that for electrons is the insulator's conduction edge less the channel's. By our own rule, the glass's valence edge passes over one filled level for every 20 anions, which in oxides usually puts it 0.2 to 0.7 eV under the highest, and with nitrogen can put it further. Its conduction edge passes over up to as many empty levels that are spread over fewer than ten atoms.", "run_times": ["r²SCAN and HSE06 on the channel's crystal in our DFT code (8 atoms): 26 s on 16 vCPUs (Intel Xeon).", "melt, quench and vibrations of the glass with PET-MAD, 6 runs (115 atoms): 2,425 to 2,630 s each on 4 vCPUs (AMD EPYC).", "r²SCAN relaxation of the glass in our DFT code, 6 runs (115 atoms): 299 to 652 s each on 16 vCPUs (AMD EPYC, Intel Xeon).", "levels of the glass in our DFT code, once with HSE06 and twice with dielectric-dependent PBE0, 6 runs (115 atoms): 598 to 2,088 s each on 16 vCPUs (AMD EPYC, Intel Xeon).", "melt and quench of the insulator on the channel with PET-MAD, 10 runs (229 atoms): 528 to 1,390 s each on 16 vCPUs (AMD EPYC, Intel Xeon).", "r²SCAN relaxation of the stack in our DFT code, 10 runs (229 atoms): 184 to 527 s each on 16 vCPUs (AMD EPYC, Intel Xeon)."]}